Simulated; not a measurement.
{"material": "amorphous SiO₂/largely crystalline HfO₂ with an oxide layer of 75% Dy and 25% Lu", "family": "dipole layers between amorphous silica and largely crystalline hafnia", "design": {"dopant": "Dy", "codopant": "Lu", "share": 25}, "added_cations_1e14_per_cm2": {"Dy": 5.44, "Lu": 1.81}, "method": "Learned potentials made this structure. NEP89 quenched the two films, and PET-MAD relaxed them, and then, with every mass set to 25 u, melted the middle of the stack at 5000 K, held it at 3200 K for 4.5 ps, cooled it to 1400 K in 9 ps and then to 100 K, and relaxed it. r²SCAN in our DFT code at 500 eV (PAW, Γ point, dipole correction) then relaxed it for up to 12 steps, towards 0.12 eV/Å. Atoms tagged 0 stayed where the potentials put them, and those tagged 2 moved as one body. The undoped stacks' and crystalline oxides' values were calculated beforehand in our DFT code, with the same PAW files. A threshold shift is the vacuum step of a blank, which is the same stack with a layer of HfO₂, less this stack's. The learned potential is poor for open 4f shells, so it melted Y in place of Dy, and only the DFT relaxation tells the two apart. There Dy is trivalent, with its 4f electrons held in the core, so their levels are left out of the gap.", "check_against_measurements": "This method missed its check: for six elements, differences between mean shifts were 0.32 V off, where 0.25 was allowed and predicting no change gives 0.44. That supports a large change's direction, and not its size. The other quantities are unchecked. Measured with Dy alone, in other stacks: about −0.25 V from a 1 nm cap, of which an unknown share reached the interface (Van Elshocht et al., Journal of Vacuum Science and Technology B 27, 209, 2009). No measured shift was compared for Lu.", "limits": "There is no silicon channel, gate metal or fixed charge, and the layer was put at the interface by hand. The potentials have no explicit long-range electrostatics. PET-MAD's energies favour large dipoles more than r²SCAN's do, so it probably exaggerates differences between layers. The slab's free faces can set its gap. The melt's height is fixed by an assumed volume for each oxide, which the added thickness mostly repeats.", "note": "This is one small glass. Its step scatters from glass to glass by 0.6 to 1.2 V, depending on the layer, so only the mean of many is a prediction. A state's shares are as our DFT code divides it among the atoms, and another division would give other shares.", "caution": "Some of these results are doubtful; see the notes after them.", "zero_of_the_shifts": "The blank only adds HfO₂ to HfO₂, which should shift nothing, yet its vacuum step lies 0.26 ± 0.05 V from that of the stack with no layer, for an unknown cause. So the zero of these shifts is unsure by about that much, and those from the blank were mostly more negative than the measured ones.", "threshold_shift_of_all_cells_V": {"mean": -0.38, "standard_error": 0.07, "cells": 128, "mean_from_the_stack_with_no_layer": -0.116}, "r2SCAN": {"vacuum_step_hafnia_less_silica_eV": -0.564, "slab_gap_eV": 4.226, "highest_filled_state_shares": {"Si": 0.0, "O": 0.96, "Hf": 0.04, "Dy": 0.0, "Lu": 0.0}, "lowest_empty_state_shares": {"Si": 0.02, "O": 0.49, "Hf": 0.44, "Dy": 0.05, "Lu": 0.01}, "threshold_shift_V": -0.962, "largest_force_left_eV_per_angstrom": 0.35, "dopants": {"Dy": {"effective_coordination_number": 5.09, "oxygen_bond_angstrom": 2.282, "share_of_its_oxygens_on_Si": 0.52, "share_of_its_oxygens_on_Hf": 0.56}, "Lu": {"effective_coordination_number": 5.97, "oxygen_bond_angstrom": 2.248, "share_of_its_oxygens_on_Si": 0.38, "share_of_its_oxygens_on_Hf": 0.85}}, "Si_O_Si_bridges": 38, "oxygens_on_one_Si": 20, "O_O_bonds": 0}, "structure_from_the_learned_potentials": {"cell_angstrom": [10.5, 10.5, 29.0], "elements": "Si Si O O Si O Si O Si Si O O O O O O Si O O Si O O Si O O O O O Si O O O O Si O O Si Si O O Si O Si Si O O Si Si O O O O O O Si O O O O O O O Si O O Si O Si Si O O Si O O O Hf Hf O Hf Hf O Hf Hf O O O O O O Hf O O O O O O O O O Hf Hf O O O Hf Hf O O O Hf O O O O Hf O Hf O O Hf Hf O Hf Hf Hf Hf O O O O O Hf O Hf O O O O O Hf O O O Hf O O O O O O Dy Lu O O O Dy O Dy Dy O Lu O Dy Dy", "tags": "10101111000111100010000110110000000110011110001110101001110001100001000111221222111212212211122122212112111212222121112212112121112222112121112211111111111111111111", "positions_angstrom": [[1.22, 4.044, 11.658], [3.743, 7.962, 6.201], [9.034, 3.809, 14.8], [6.683, 7.696, 8.096], [10.243, 4.647, 14.164], [1.249, 7.815, 9.575], [6.113, 8.433, 11.423], [2.712, 5.604, 9.235], [7.82, 4.75, 7.254], [2.595, 2.684, 7.531], [5.491, 1.182, 6.367], [3.104, 0.957, 12.997], [4.979, 5.433, 12.738], [6.002, 1.582, 17.691], [6.058, 9.7, 10.367], [7.615, 5.301, 8.773], [2.109, 6.927, 8.511], [10.08, 1.79, 8.367], [6.211, 6.957, 10.495], [6.416, 6.373, 8.981], [4.412, 10.348, 8.33], [3.906, 3.559, 7.85], [4.159, 0.345, 6.793], [6.062, 9.07, 20.107], [7.371, 8.103, 12.355], [9.396, 4.462, 7.091], [6.733, 2.559, 15.389], [4.27, 1.111, 10.635], [6.806, 7.455, 6.484], [1.114, 6.364, 7.379], [6.284, 1.548, 8.864], [2.072, 2.208, 8.967], [2.573, 7.153, 5.349], [4.028, 4.717, 8.971], [5.128, 5.672, 8.318], [1.561, 5.586, 11.768], [10.088, 8.012, 9.619], [6.64, 1.864, 7.298], [7.368, 5.939, 6.229], [2.522, 3.067, 11.578], [3.668, 1.99, 11.862], [0.421, 3.59, 13.048], [10.148, 0.055, 11.581], [9.496, 8.738, 6.556], [3.752, 9.564, 5.901], [1.523, 3.654, 6.857], [5.472, 2.058, 16.21], [0.586, 2.152, 9.593], [4.744, 4.204, 10.356], [0.493, 5.216, 5.161], [7.079, 4.099, 11.913], [6.892, 3.44, 7.021], [8.86, 0.88, 12.014], [9.544, 8.254, 8.117], [1.056, 6.641, 5.787], [9.544, 6.79, 10.504], [9.864, 9.258, 10.623], [0.302, 3.565, 10.368], [3.296, 7.754, 7.766], [2.926, 1.389, 6.64], [8.011, 1.134, 6.901], [0.642, 0.98, 10.68], [5.455, 4.185, 11.868], [10.473, 7.84, 5.604], [5.292, 7.533, 5.869], [9.605, 1.288, 6.873], [10.063, 10.273, 6.491], [5.295, 0.424, 9.575], [0.107, 3.94, 6.153], [7.954, 8.522, 6.014], [10.096, 2.412, 5.765], [5.277, 8.169, 18.964], [0.451, 3.591, 17.596], [8.636, 1.912, 19.178], [1.916, 3.944, 22.022], [8.635, 0.443, 23.404], [4.532, 2.597, 18.868], [4.634, 7.449, 21.828], [3.388, 0.446, 23.413], [6.049, 2.195, 22.303], [1.645, 6.021, 17.724], [1.506, 7.076, 15.917], [1.124, 1.074, 14.307], [9.886, 3.948, 21.818], [6.096, 2.117, 20.171], [9.885, 0.446, 21.821], [4.684, 2.199, 23.78], [1.92, 8.584, 17.43], [4.634, 0.449, 21.826], [0.802, 5.696, 22.303], [0.805, 2.199, 20.187], [9.799, 7.507, 18.598], [3.795, 7.592, 19.264], [9.883, 7.447, 21.818], [1.915, 7.448, 22.023], [1.993, 10.317, 15.436], [9.933, 2.198, 23.778], [7.493, 9.196, 23.827], [7.492, 5.691, 23.832], [1.788, 7.471, 19.227], [6.049, 9.196, 22.305], [9.753, 5.988, 13.334], [6.172, 6.753, 15.459], [2.242, 2.196, 23.839], [8.313, 7.458, 19.889], [10.302, 0.474, 19.722], [7.945, 9.686, 17.126], [2.243, 9.196, 23.838], [0.958, 9.249, 20.074], [3.387, 7.446, 23.415], [7.164, 0.445, 22.012], [4.634, 3.953, 21.828], [1.914, 0.446, 22.025], [5.692, 4.336, 19.004], [0.802, 2.195, 22.307], [3.398, 0.999, 18.284], [9.803, 9.081, 17.319], [2.888, 3.8, 18.678], [9.934, 9.192, 23.778], [8.638, 7.442, 23.404], [7.531, 3.729, 19.561], [7.491, 2.193, 23.826], [3.322, 10.099, 16.919], [2.329, 4.126, 16.529], [0.801, 9.195, 22.306], [4.561, 10.196, 13.763], [7.165, 3.946, 22.013], [0.823, 5.174, 15.288], [4.336, 8.852, 15.173], [4.969, 2.733, 12.516], [7.161, 7.444, 22.02], [3.387, 3.945, 23.414], [9.933, 5.693, 23.775], [8.637, 3.943, 23.402], [0.996, 5.827, 20.221], [8.741, 9.606, 19.702], [4.684, 5.696, 23.79], [3.42, 5.702, 15.821], [2.241, 5.696, 23.834], [1.095, 4.012, 19.389], [10.482, 0.416, 17.74], [8.159, 5.537, 20.168], [4.686, 9.198, 23.784], [6.047, 5.693, 22.311], [5.128, 9.18, 17.661], [4.799, 8.607, 12.414], [4.518, 0.885, 15.627], [10.264, 8.022, 15.738], [7.924, 4.13, 17.651], [9.721, 1.244, 14.915], [7.944, 1.922, 13.616], [7.052, 0.319, 19.15], [1.913, 2.636, 15.325], [0.546, 10.009, 12.833], [2.185, 7.425, 14.046], [6.536, 8.835, 15.755], [4.526, 3.332, 16.733], [8.046, 6.087, 11.91], [6.12, 5.22, 17.007], [6.512, 7.116, 18.593], [4.314, 6.754, 14.174], [6.455, 10.487, 14.024], [9.254, 2.526, 16.758], [0.77, 7.433, 12.429]]}, "structure_after_r2SCAN": {"cell_angstrom": [10.5, 10.5, 29.0], "elements": "Si Si O O Si O Si O Si Si O O O O O O Si O O Si O O Si O O O O O Si O O O O Si O O Si Si O O Si O Si Si O O Si Si O O O O O O Si O O O O O O O Si O O Si O Si Si O O Si O O O Hf Hf O Hf Hf O Hf Hf O O O O O O Hf O O O O O O O O O Hf Hf O O O Hf Hf O O O Hf O O O O Hf O Hf O O Hf Hf O Hf Hf Hf Hf O O O O O Hf O Hf O O O O O Hf O O O Hf O O O O O O Dy Lu O O O Dy O Dy Dy O Lu O Dy Dy", "tags": "10101111000111100010000110110000000110011110001110101001110001100001000111221222111212212211122122212112111212222121112212112121112222112121112211111111111111111111", "positions_angstrom": [[1.122, 4.136, 11.534], [3.743, 7.962, 6.201], [8.978, 3.615, 14.662], [6.683, 7.696, 8.096], [10.127, 4.517, 14.009], [1.205, 7.78, 9.556], [6.056, 8.453, 11.387], [2.727, 5.611, 9.253], [7.82, 4.75, 7.254], [2.595, 2.684, 7.531], [5.491, 1.182, 6.367], [2.884, 0.976, 12.753], [5.434, 5.458, 12.478], [6.071, 1.477, 17.183], [6.078, 9.734, 10.361], [7.615, 5.301, 8.773], [2.109, 6.927, 8.511], [10.08, 1.79, 8.367], [6.265, 7.015, 10.464], [6.416, 6.373, 8.981], [4.412, 10.348, 8.33], [3.906, 3.559, 7.85], [4.159, 0.345, 6.793], [6.22, 8.689, 19.694], [7.199, 8.078, 12.5], [9.396, 4.462, 7.091], [6.421, 2.79, 14.927], [4.268, 1.168, 10.588], [6.806, 7.455, 6.484], [1.114, 6.364, 7.379], [6.284, 1.548, 8.864], [2.072, 2.208, 8.967], [2.573, 7.153, 5.349], [4.028, 4.717, 8.971], [5.128, 5.672, 8.318], [1.375, 5.674, 11.755], [10.059, 8.041, 9.622], [6.64, 1.864, 7.298], [7.368, 5.939, 6.229], [2.478, 3.218, 11.434], [3.544, 2.066, 11.739], [0.266, 3.542, 12.825], [10.036, 0.076, 11.416], [9.496, 8.738, 6.556], [3.752, 9.564, 5.901], [1.523, 3.654, 6.857], [5.364, 1.991, 15.802], [0.57, 2.215, 9.571], [4.803, 4.133, 10.289], [0.493, 5.216, 5.161], [7.155, 3.748, 11.813], [6.892, 3.44, 7.021], [8.676, 0.786, 11.809], [9.544, 8.254, 8.117], [1.056, 6.641, 5.787], [9.413, 6.978, 10.651], [9.807, 9.474, 10.278], [0.27, 3.692, 10.188], [3.296, 7.754, 7.766], [2.926, 1.389, 6.64], [8.011, 1.134, 6.901], [0.589, 1.158, 10.778], [5.546, 4.03, 11.76], [10.473, 7.84, 5.604], [5.292, 7.533, 5.869], [9.605, 1.288, 6.873], [10.063, 10.273, 6.491], [5.295, 0.439, 9.565], [0.107, 3.94, 6.153], [7.954, 8.522, 6.014], [10.096, 2.412, 5.765], [5.409, 7.861, 18.516], [0.528, 3.426, 17.348], [8.696, 1.516, 18.675], [1.951, 3.554, 21.554], [8.671, 0.053, 22.936], [4.586, 2.392, 18.524], [4.669, 7.059, 21.36], [3.424, 0.055, 22.945], [6.085, 1.805, 21.835], [1.838, 5.799, 17.349], [1.638, 6.89, 15.595], [1.112, 0.867, 14.073], [9.922, 3.558, 21.349], [6.171, 1.752, 19.701], [9.92, 0.056, 21.353], [4.72, 1.809, 23.312], [2.039, 8.361, 17.064], [4.67, 0.059, 21.357], [0.838, 5.305, 21.835], [0.836, 1.763, 19.749], [9.721, 7.112, 17.94], [3.922, 7.301, 18.8], [9.919, 7.057, 21.35], [1.95, 7.057, 21.555], [2.286, 10.065, 14.92], [9.968, 1.808, 23.31], [7.528, 8.806, 23.359], [7.527, 5.301, 23.364], [1.931, 7.162, 18.853], [6.085, 8.805, 21.837], [9.496, 5.859, 13.296], [6.309, 6.509, 14.992], [2.277, 1.806, 23.371], [8.338, 7.071, 19.342], [10.286, 0.089, 19.245], [7.959, 9.464, 16.394], [2.278, 8.806, 23.37], [0.946, 8.852, 19.629], [3.422, 7.056, 22.947], [7.2, 0.055, 21.544], [4.67, 3.563, 21.36], [1.95, 0.056, 21.557], [5.835, 4.053, 18.508], [0.837, 1.805, 21.839], [3.507, 0.754, 17.954], [9.74, 8.788, 16.8], [2.932, 3.561, 18.457], [9.969, 8.802, 23.31], [8.674, 7.052, 22.936], [7.609, 3.367, 19.114], [7.526, 1.803, 23.358], [3.477, 9.832, 16.622], [2.347, 3.957, 16.279], [0.836, 8.805, 21.838], [4.29, 10.107, 13.559], [7.2, 3.556, 21.545], [0.773, 5.05, 15.037], [4.56, 8.663, 14.915], [4.788, 2.794, 12.508], [7.196, 7.053, 21.552], [3.422, 3.555, 22.946], [9.969, 5.303, 23.307], [8.673, 3.553, 22.934], [1.013, 5.522, 19.776], [8.762, 9.243, 18.978], [4.72, 5.306, 23.321], [3.383, 5.465, 15.338], [2.277, 5.306, 23.366], [1.142, 3.64, 19.157], [10.581, 0.061, 17.255], [8.235, 5.171, 19.718], [4.722, 8.808, 23.316], [6.083, 5.303, 21.843], [5.284, 9.08, 17.406], [4.633, 8.503, 12.19], [4.435, 0.783, 15.301], [10.413, 7.895, 15.132], [8.102, 3.79, 17.258], [9.675, 1.04, 14.591], [7.886, 1.984, 13.351], [6.992, -0.058, 18.488], [1.708, 2.425, 15.161], [0.384, 9.861, 12.622], [2.297, 7.392, 13.798], [6.814, 8.62, 14.767], [4.373, 3.156, 16.442], [7.837, 5.961, 11.927], [6.382, 4.831, 16.423], [6.604, 6.793, 18.107], [4.365, 6.64, 13.874], [6.192, 10.518, 13.555], [9.487, 2.208, 16.491], [0.499, 7.457, 12.632]]}, "notes_on_the_results": {"known_limit": "Where our DFT code holds a lanthanide's 4f shell in the core, it uses pslibrary's PAW files with an added f projector. That projector was set by agreement with VASP, so a repeat in VASP isn't wholly independent. "}, "run_times": ["melt and quench of 2 cells with the learned potential PET-MAD, 64 runs (164 atoms): 1,991 to 6,834 s each on 4 vCPUs (AMD EPYC, Intel Xeon).", "r²SCAN relaxation in our DFT code, 128 runs (164 atoms): 151 to 884 s each on 16 vCPUs (AMD EPYC, Intel Xeon).", "HSE06 single point in our DFT code, 4 runs (164 atoms): 485 to 964 s each on 16 vCPUs (AMD EPYC, Intel Xeon)."]}